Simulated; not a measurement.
{"step": "SiI2N(C(CH3)(NCH3))(CH3)* → SiIN(C(CH3)(NCH3))(CH3)* + I*", "face": "CoSi(100)", "about": "Part of a network of reactions for the thermal atomic layer deposition of CoSi on itself. The slab was cut from the crystal at rev-vdW-DF2's lattice (a = 4.419 Å), and is 7.5 Å thick, with its lowest 50% of atoms held and Co and Si outermost. In rev-vdW-DF2 it had the lowest surface energy, by only 1 to 3%, of 29 endings of 6 low-index faces that aren't polar, each in its smallest cell, at chemical potentials midway between those of the film's equilibria with its two neighbouring solids. In rev-vdW-DF2's tests of this slab with Cl, CO and an adatom, a finer k-mesh than the energies' moved an energy of adsorption by up to 0.008 eV (0.5%), a wider cell (where the site was the same) by 0.005 eV (0.3%), and more held layers by 0.01 eV (0.7%), where the percentages are of those energies' mean size. The clean slab has no moment in rev-vdW-DF2, but r²SCAN+rVV10 has a magnetic state that is 20 meV an atom lower, which isn't used.", "method": "Plane-wave PAW DFT in our DFT code. rev-vdW-DF2 made the structures and vibrations, from starts that learned potentials proposed, and r²SCAN+rVV10, optB88-vdW and RPBE are single points on those structures. optB88-vdW is close kin to rev-vdW-DF2, so their agreement shows little, and RPBE has no dispersion, so it binds large fragments too weakly. A star marks what is adsorbed. Each fragment is alone in its cell on a clean face, where a film that grows is crowded and rough. Energies are electronic, with no zero-point energy unless they say so. The slab is Co48Si48, with its lowest 48 atoms held, in a cell of 1.17 nm² by 25 Å, with a dipole correction. Its k-mesh is 2×2 shifted for structures and 3×3 for energies, which are extrapolated from a Gaussian smearing of 0.2 eV. Each energy had a search for lower electronic states. rev-vdW-DF2's also tested for a magnet, and the other methods have spin only where it found one. Wavenumbers are with the slab held still, so by the reduced mass the stretch of a bond to one of its atoms is too low, by up to about half where that atom is much the lighter. Reactants and products are each at their lowest found, and apart, from runs that aren't among those timed here. Atoms count as bonded within 1.22 times the sum of their covalent radii plus 0.1 Å, and hollows of different stacking aren't told apart.", "search": "The learned potential PET-MAD began 18 scans and 40 guesses with the bonds half made, and refined the lowest, which it also tried at 24 other places. Another learned potential climbed from 32 copies of the lowest tops. DFT tried 3 of the lowest paths, and a lower one may exist. Moves between sites and conformers are taken to be faster than the step. One calculator jumped between all these structures, which is the likely cause of any warning on its trajectory's energy.", "known_errors": ["Against 15 barriers of small molecules on Ru, Rh, Ir and NiAl, derived from measurements (three are those of functionals that match molecular beams, one of them RPBE), the mean absolute error was 0.41 eV (46% of the mean size) in rev-vdW-DF2, 0.50 (55%) in r²SCAN+rVV10, 0.35 (39%) in optB88-vdW and 0.16 (18%) in RPBE. On average rev-vdW-DF2 put the 7 from the gas 0.56 eV (77%) too low, the 5 splittings on the surface 0.29 eV (31%) too low and the 3 recombinations 0.28 eV (22%) too high. In rev-vdW-DF2, 29 differences between them of over 0.2 eV (0.87 on average) were 58% off, and 86% had the right sign. So rev-vdW-DF2 missed our pass mark (0.2 eV and 25%, with differences under 50% off and 85% right in sign). RPBE met it. Trends between faces are barely tested. No measured case had a halogen, a precursor or a large ligand, or was on Mo or a silicide.", "A random 162 steps were searched again on PET-MAD alone, about three times as hard and from another seed. In rev-vdW-DF2 its top was over 0.1 eV lower (about 14% of a typical barrier) in 24, and that much higher in 11. Only 10 of the lower ones were converged saddles that lead to the products, and those were at most 0.5 eV lower.", "As a test of the program alone, VASP made r²SCAN+rVV10 single points on the same structures for 1099 steps of smaller fragments without spin. Its barriers differed from our DFT code's by a mean 0.004 eV (0.6% of their mean size), and by at most 0.03."], "outcome": "The top is a saddle that was converged on DFT's forces, with a negative curvature along its mode. DFT relaxations from its two sides gave the structures before and after it. Those could stop at 0.05 eV/Å, so either may be a shelf and no true minimum.", "top_above_the_reactants_eV": {"rev-vdW-DF2": 0.04, "r²SCAN+rVV10": 0.21, "optB88-vdW": 0.0, "RPBE": 0.17, "range": "0.21 eV, 200% of their mean size (0.21 eV without RPBE)"}, "reaction_energy_eV": {"rev-vdW-DF2": -0.31, "r²SCAN+rVV10": -0.32, "optB88-vdW": -0.34, "RPBE": -0.67, "range": "0.36 eV, 88% of their mean size (0.03 eV without RPBE)", "signs": "agree"}, "rates": {"about": "By transition-state theory, at kT/h over the highest in free energy of the top and the two sides, with no tunnelling, diffusion or count of equivalent paths. Where two fragments meet, a constant is per site, and is to be multiplied by both coverages. The adsorbate's atoms vibrate harmonically on a rigid slab, with imaginary modes and those under 50 cm⁻¹ raised to that, which understates the entropy of what is loosely bound.", "°C": [200, 300, 400], "forward": {"rev-vdW-DF2_zero_point_change_to_the_top_eV": -0.02, "rev-vdW-DF2_prefactor_over_the_top_at_300_°C_per_s": "1.1e+13", "log10_rate_constant_per_s": {"rev-vdW-DF2": [12.8, 12.9, 12.9], "r²SCAN+rVV10": [10.9, 11.3, 11.6], "optB88-vdW": [13.0, 13.1, 13.1], "RPBE": [11.4, 11.7, 11.9], "range": [2.1, 1.8, 1.5], "range_without_RPBE": [2.1, 1.8, 1.5]}}, "backward": {"rev-vdW-DF2_zero_point_change_to_the_top_eV": -0.02, "rev-vdW-DF2_prefactor_over_the_top_at_300_°C_per_s": "1.3e+12", "log10_rate_constant_per_s": {"rev-vdW-DF2": [8.7, 9.3, 9.7], "r²SCAN+rVV10": [6.7, 7.7, 8.3], "optB88-vdW": [8.5, 9.2, 9.7], "RPBE": [3.4, 5.0, 6.0], "range": [5.3, 4.3, 3.7], "range_without_RPBE": [2.0, 1.6, 1.4]}}}, "in_rev-vdW-DF2": {"apart": {"SiI2N(C(CH3)(NCH3))(CH3)*": "N to 1 Co; N to 1 Si; Si to 2 Co and 2 Si; I to 1 Co (×2)", "SiIN(C(CH3)(NCH3))(CH3)*": "N to 1 Co; Si to 2 Co and 2 Si; I to 1 Co and 1 Si", "I*": "I to 1 Co and 1 Si"}, "along_the_path": {"before": {"eV_against_the_top_on_the_structures_mesh": 0.0, "parting_Si16–I18_Å": 2.8, "bonded": "N to 1 Si; N to 1 Co; Si to 2 Co and 3 Si; I to 1 Co (×2)"}, "top": {"eV_against_the_top_on_the_structures_mesh": 0.0, "parting_Si16–I18_Å": 3.03, "bonded": "N to 1 Si; N to 1 Co; Si to 2 Co and 3 Si; I to 1 Co (×2)"}, "after": {"eV_against_the_top_on_the_structures_mesh": -0.11, "parting_Si16–I18_Å": 4.3, "bonded": "N to 1 Si; N to 1 Co; Si to 2 Co and 2 Si; I to 1 Co (×2)"}}, "at_the_top": {"bonds_to_the_slab_Å": {"N5–Si(s)": [1.91], "N11–Co(s)": [2.08], "Si16–Co(s)": [2.33, 2.41], "Si16–Si(s)": [2.74, 2.77, 2.86], "I17–Co(s)": [2.58], "I18–Co(s)": [2.56]}, "own_bonds_Å": {"C1–N5": 1.47, "N5–C6": 1.32, "C6–C7": 1.5, "C6–N11": 1.37, "N11–C12": 1.48, "N11–Si16": 2.03, "Si16–I18": 3.03}, "bader_charge_e": -0.65, "bader_charges_e": {"C1": 0.31, "N5": -1.37, "C6": 0.98, "C7": 0.02, "N11": -1.26, "C12": 0.31, "Si16": 0.73, "I17": -0.35, "I18": -0.3}, "work_function_eV": {"clean": 4.79, "with_it": 4.03}, "d_band_centre_of_the_bonded_atoms_when_clean_eV": -1.12, "largest_move_of_a_slab_atom_Å": 0.21, "wavenumbers_cm-1": "19 33 35 45 58 84 104 107 109 117 146 157 194 233 241 243 271 279 300 346 367 415 523 547 592 805 936 1000 1015 1079 1088 1112 1133 1141 1317 1356 1375 1402 1406 1415 1425 1430 1441 1453 1516 2921 2928 2952 2986 3000 3009 3019 3048 3083", "structure_Å": "C1 0.00 0.00 2.55; H2 -1.02 -0.42 2.55; H3 0.40 0.05 3.57; H4 0.64 -0.67 1.97; N5 0.02 1.32 1.92; C6 -0.44 2.36 2.59; C7 -1.21 2.20 3.86; H8 -1.51 1.17 4.03; H9 -2.11 2.83 3.84; H10 -0.61 2.54 4.72; N11 -0.18 3.62 2.11; C12 -0.71 4.76 2.87; H13 -0.35 4.76 3.91; H14 -1.81 4.75 2.86; H15 -0.38 5.69 2.39; Si16 1.72 3.85 1.41; I17 3.33 1.20 2.51; I18 2.56 6.53 2.54; Si(s) 0.66 1.53 0.13; Co(s) -0.27 3.83 0.04; Co(s) 2.18 3.16 -0.77; Si(s) 1.16 5.45 -0.74; Si(s) 3.90 4.77 -0.02; Co(s) 2.87 0.62 0.04; Co(s) 2.81 6.87 0.01"}}, "doubts": ["Some of these results are doubtful; see the notes after them."], "notes_on_the_results": {"doubts": ["On a rigid slab the saddle has no imaginary mode, so its lowest one is left out of the rates."]}, "run_times": ["a search for a fragment's poses with the learned potential PET-MAD (114 atoms): 1,221 s on 16 vCPUs (AMD EPYC).", "a search for a step's saddles with the learned potential PET-MAD (114 atoms): 1,599 s on 16 vCPUs (AMD EPYC).", "rev-vdW-DF2 search for a saddle and its ends in our DFT code, with the learned potential PET-MAD choosing the steps (114 atoms): 1,719 s on 16 vCPUs (AMD EPYC).", "rev-vdW-DF2 relaxation of a slab in our DFT code (96 atoms): 26 s on 16 vCPUs (AMD EPYC).", "rev-vdW-DF2 single point on a slab in our DFT code, with a search for lower electronic states, 3 runs (96 to 114 atoms): 18 to 1,602 s each on 16 vCPUs (AMD EPYC, Intel Xeon).", "r²SCAN+rVV10 single point on a slab in our DFT code, with a search for lower electronic states, 2 runs (96 to 114 atoms): 173 to 719 s each on 16 vCPUs (AMD EPYC, Intel Xeon).", "optB88-vdW single point on a slab in our DFT code, with a search for lower electronic states, 2 runs (96 to 114 atoms): 42 to 74 s each on 16 vCPUs (AMD EPYC).", "RPBE single point on a slab in our DFT code, with a search for lower electronic states, 2 runs (96 to 114 atoms): 36 to 105 s each on 16 vCPUs (AMD EPYC, Intel Xeon).", "searches for saddles and their ends with a learned potential, and not DFT (114 atoms): 40 s on one shared H100.", "rev-vdW-DF2 force constants of an adsorbate by finite differences in our DFT code, 3 runs (114 atoms): 641 to 1,001 s each on 16 vCPUs (AMD EPYC, Intel Xeon)."]}